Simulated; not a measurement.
{"property": "core-level binding energies and their shifts (XPS)", "surface": "amorphous Ta₂O₅ with 4.7 OH per nm²", "species": "What this step leaves on the surface.", "step": "First ligand exchange, on amorphous Ta₂O₅ with 4.7 OH per nm²: Ti(OiPr)₄ binds at O–H and loses OiPr as iPrOH", "equation": "O–H* + Ti(OiPr)₄ → O–Ti(OiPr)₃* + iPrOH", "notation": "A star marks what is bound to the surface. OiPr is isopropoxo.", "molecules": ["Ti(OiPr)₄, tetraisopropoxotitanium (TTIP)", "iPrOH, isopropanol"], "structure_from": "r²SCAN+rVV10 in our DFT code relaxed it, after a search with a learned potential. In that functional the step's energy is -1.66 eV, where a negative one is downhill. That doesn't show that the step occurs, and the product may have lower forms.", "series": ["Core levels after a step on several surfaces: Ti(OiPr)₄ binds at X–H and loses OiPr as iPrOH, changing the surface", "Core levels after a step on amorphous Ta₂O₅ with 4.7 OH per nm²: TiL₄ binds at O–H and loses L as HL, changing the ligand L", "Core levels after a step on amorphous Ta₂O₅ with 4.7 OH per nm²: Ti(OiPr)₄ loses one OiPr after another, the first as it arrives from the gas, changing the number of ligands already lost"], "slab": "The slab was cut from a glass that the learned potential PET-MAD-S 1.6 quenched from the melt, and that r²SCAN+rVV10 relaxed to zero stress. Its lower part is held, and carries three split water molecules. That potential placed the water, and annealed the slab, and r²SCAN+rVV10 then chose among several forms. Here its cell has 69 O, 24 Ta, 32 H, Ti and 9 C in all, on 1.27 nm², which makes 0.79 of the added species per nm². This is one patch of 1.3 nm² of one glass, whose sites differ from each other and from other patches'. The clean face is metastable, as a rearranged form of a slab of 102 atoms lies about 1.0 eV lower in r²SCAN+rVV10.", "definition": "A binding energy is the energy that takes one electron out of that atom's core shell, with the other electrons relaxed and the nuclei held, as in the main line of an X-ray photoelectron spectrum (XPS). It counts from the clean face's vacuum level, with the substrate's own lines held where they are on the clean face, as spectra are aligned in practice. A measured spectrum counts from the sample's Fermi level, and so lies several eV lower, so it's the distances between the lines here, the substrate's included, that compare with one. A shift is this line less the other, so that a positive one is a higher binding energy. Its initial-state part is the change in the depth of the shell's Kohn–Sham level without a hole, and its final-state part is the rest, which is negative where the hole is better screened. Satellites, multiplets and vibrations are left out.", "method": "Plane-wave PAW DFT in VASP 6.6.1, in r²SCAN, HSE06 and PBEsol, all on that one structure, with a cutoff of 450 eV, real-space projectors, Gaussian smearing of 0.05 eV, the Γ point, and the Coulomb kernel cut off across the vacuum. The PAW files are O, Ta_pv, H, Ti_sv and C. Each energy is the difference of two self-consistent total energies, with and without the hole (ΔSCF). The hole is spherical and has no spin, and the rest of the core is frozen. The runs have no spin. The electron leaves the slab. Our own classical correction turns the thin slab, with a hole in every cell, into a thick solid with one hole. It treats the hole as a charge in a layered dielectric (after Komsa and Pasquarello, Phys. Rev. Lett. 110, 095505, 2013), whose permittivity is the slab's own answer to a field in r²SCAN. With a hole the bands' fillings are held, with few or no empty bands, so VASP's warnings of too few bands and of their order are expected. The energy is minimised until a step gains under 3 meV, or for at most 16 steps (twice, if those still gain over 30), in PBEsol from the ground state's orbitals, and then in each other functional from the last one's. That aims at the state which grows out of the ground state, though where the hole pulls an empty level down, electrons can drift into it. Charges are Bader's, from critic2, and count the hole's own. They're only a rough guide to a shift, since a hole makes its atom's basin swell, and the border between two atoms of one element moves easily. So a species' gain of Bader electrons overstates what the hole draws from the slab, most of all where its atom is bonded to the surface. A bond here is a distance within about 0.4 Å of the sum of two covalent radii.", "scale": "The calculation gives only differences, so each functional is made to match one measured line of each element, which no shift depends on: Ti 2p3/2 at 453.8 eV from the Fermi level in titanium (as given by the X-Ray Data Booklet), with HSE06 made to match r²SCAN on TiCl4 gas instead; O 1s at 539.9 eV in H2O gas (as given by Ozaki et al., 2016); C 1s at 290.84 eV in CH4 gas (as given by Wang and Chong, 2025); Ta 4f7/2 at 21.6 eV from the Fermi level in tantalum (as given by the X-Ray Data Booklet), with HSE06 made to match r²SCAN on TaCl5 gas instead. ", "known_errors": "Our lab check was on OH, water and small molecules on oxides, half of them on TiO₂. r²SCAN missed 14 measured shifts between two lines of one element in one sample by 0.30 eV on average, or 11% of their mean size (HSE06 by 0.31 eV and PBEsol by 0.29 eV), and by 1.1 at most, and had the right sign in 14 of the 14 of 0.2 eV or more. It missed 4 distances between lines of unlike elements by 0.34 eV on average, or 0.16% (HSE06 by 0.26 eV and PBEsol by 0.53 eV), and by 0.5 at most. That met our own marks. It had no case like this one, with such a species on this sort of substrate, so these values' errors may be larger. A transition metal's own line in a compound is less sure: r²SCAN missed 6 measured shifts of Ti, Cr, Fe and Co between gases by 0.45 eV on average, or 18% (HSE06 by 0.30 eV). The scale of Ti and Ta is set in a metallic crystal, and carries over to other materials less well. On such scales r²SCAN's binding energies of gases were off from measurements by -0.1 to +0.1 eV for Sn, -1.2 to -0.3 eV for Ti, -1.1 to -0.3 eV for Cr, +0.3 to +0.4 eV for Fe and +0.2 to +0.9 eV for Co (at most 0.3%), and no other element was tested. A distance between such a line and another element's has that error too, and shifts between like compounds should be surer. On the molecules by which we chose the PAW files, r²SCAN's shifts differed on average from those of all-electron PySCF, whose whole core relaxes, by 0.09 eV for Ti (3%; 3 molecules; 0.10 eV in the final-state part alone), 0.03 eV for O (2%; 8 molecules; 0.05 eV in the final-state part alone), 0.05 eV for C (1%; 10 molecules; 0.03 eV in the final-state part alone) and 0.19 eV for Ta (6%; 3 molecules; 0.07 eV in the final-state part alone). In tests on a few insulators and semiconductors, a line moved by 0.03 eV on average and 0.16 at most with the holes twice as far apart, at the same coverage (21 holes, in PBEsol); by 0.03 eV on average and 0.10 at most with a thicker slab (9 holes, in PBEsol); by 0.01 eV on average and 0.08 at most with a finer k-mesh (15 holes, in PBEsol); by 0.03 eV on average and 0.13 at most with a cutoff of 600 eV and exact projectors (9 holes, in r²SCAN). Between our thin slabs of one compound, the distance of the substrate's own lines from each other varies by up to about 0.4 eV (0.7 in SrTiO₃). No shift of a surface species from a free molecule was checked against measurements, and such a one also has the error of the face's vacuum level. The lines are for this coverage, and include the field of the species in the other cells. In three PBEsol tests outside metals, a quarter of the coverage moved a line by 0.14 to 0.37 eV, or 14 to 27% of the species' change to the vacuum level. A line also depends on its structure: bonds 0.02 Å shorter moved one molecule's Hf 4f by 0.22 eV.", "substrate": {"about": "Its own lines are of a hole on one atom near the clean slab's middle, which is only 6 Å under its outermost atoms, moved by their initial-state shifts to the mean of that element's atoms there.", "binding_energy_eV": {"Ta 4f7/2": {"r²SCAN": 31.09, "HSE06": 31.19, "PBEsol": 30.48}, "O 1s": {"r²SCAN": 535.23, "HSE06": 535.32, "PBEsol": 535.34}}, "standard_deviation_of_those_atoms'_levels_in_r²SCAN_eV": {"Ta": 0.24, "O": 0.39}, "electronic_permittivity_in_the_slab's_middle_in_r²SCAN": 4.7, "change_of_the_vacuum_level_from_the_clean_face's_in_r²SCAN_eV": -0.08}, "lines": [{"line": "Ti 2p3/2", "atom": "Ti1", "which_is": "Ti in C9H21O3Ti, bonded to 3 O, and to 3 O of the surface", "atoms_like_it_with_itself": 1, "bond_lengths_ang": {"O": [1.82, 1.83, 1.85], "surface O": [2.13, 2.15, 2.23]}, "height_over_the_clean_face's_outermost_heavy_atom_ang": -0.5, "binding_energy_eV": {"r²SCAN": 462.38, "HSE06": 462.62, "PBEsol": 461.99}, "shifts": [{"from": "free Ti(OiPr)4's Ti bonded to 4 O", "eV": {"r²SCAN": 0.09, "HSE06": 0.15, "PBEsol": 0.01}, "initial-state_part_in_r²SCAN_eV": 1.29, "final-state_part_in_r²SCAN_eV": -1.2}], "in_r²SCAN": {"bader_charge_without_and_with_the_hole_e": [2.29, 2.08], "species'_gain_of_bader_electrons_with_the_hole": 0.38, "correction_for_the_hole's_images_already_included_eV": 2.77}}, {"line": "O 1s", "atom": "O2", "which_is": "O in C9H21O3Ti, bonded to C and Ti", "atoms_like_it_with_itself": 3, "bond_lengths_ang": {"C": [1.43], "Ti": [1.82]}, "hydrogen_bonds": ["accepted from O, 1.93 Å from the H"], "height_over_the_clean_face's_outermost_heavy_atom_ang": 1.0, "binding_energy_eV": {"r²SCAN": 535.75, "HSE06": 535.74, "PBEsol": 535.87}, "shifts": [{"from": "the substrate's own line", "eV": {"r²SCAN": 0.52, "HSE06": 0.43, "PBEsol": 0.53}, "initial-state_part_in_r²SCAN_eV": 0.08, "final-state_part_in_r²SCAN_eV": 0.44}, {"from": "free Ti(OiPr)4's O bonded to C and Ti", "eV": {"r²SCAN": -0.57, "HSE06": -0.59, "PBEsol": -0.56}, "initial-state_part_in_r²SCAN_eV": 0.54, "final-state_part_in_r²SCAN_eV": -1.11}], "in_r²SCAN": {"bader_charge_without_and_with_the_hole_e": [-1.12, -0.7], "species'_gain_of_bader_electrons_with_the_hole": 0.2, "range_of_the_like_atoms'_initial-state_shifts_from_this_one_eV": [-0.14, 0.0], "correction_for_the_hole's_images_already_included_eV": 2.85}}, {"line": "C 1s", "atom": "C3", "which_is": "C in C9H21O3Ti, bonded to H, O and 2 C", "atoms_like_it_with_itself": 3, "bond_lengths_ang": {"H": [1.1], "O": [1.43], "C": [1.52, 1.52]}, "height_over_the_clean_face's_outermost_heavy_atom_ang": 1.6, "binding_energy_eV": {"r²SCAN": 291.0, "HSE06": 291.06, "PBEsol": 291.02}, "shifts": [{"from": "free Ti(OiPr)4's C bonded to H, O and 2 C", "eV": {"r²SCAN": -0.75, "HSE06": -0.77, "PBEsol": -0.76}, "initial-state_part_in_r²SCAN_eV": 0.17, "final-state_part_in_r²SCAN_eV": -0.92}], "in_r²SCAN": {"bader_charge_without_and_with_the_hole_e": [0.52, -0.55], "species'_gain_of_bader_electrons_with_the_hole": 0.13, "range_of_the_like_atoms'_initial-state_shifts_from_this_one_eV": [-0.02, 0.08], "correction_for_the_hole's_images_already_included_eV": 2.96}}, {"line": "C 1s", "atom": "C4", "which_is": "C in C9H21O3Ti, bonded to 3 H and C", "atoms_like_it_with_itself": 6, "bond_lengths_ang": {"H": [1.09, 1.09, 1.09], "C": [1.52]}, "height_over_the_clean_face's_outermost_heavy_atom_ang": 1.7, "binding_energy_eV": {"r²SCAN": 289.45, "HSE06": 289.46, "PBEsol": 289.45}, "shifts": [{"from": "free Ti(OiPr)4's C bonded to 3 H and C", "eV": {"r²SCAN": -0.7, "HSE06": -0.71, "PBEsol": -0.71}, "initial-state_part_in_r²SCAN_eV": 0.08, "final-state_part_in_r²SCAN_eV": -0.78}], "in_r²SCAN": {"bader_charge_without_and_with_the_hole_e": [-0.02, -1.12], "species'_gain_of_bader_electrons_with_the_hole": 0.1, "range_of_the_like_atoms'_initial-state_shifts_from_this_one_eV": [-0.22, 0.09], "correction_for_the_hole's_images_already_included_eV": 2.98}}, {"line": "O 1s", "atom": "O5", "which_is": "surface O bonded to H and Ta, and to Ti of the species", "atoms_like_it_with_itself": 1, "bond_lengths_ang": {"H": [0.98], "Ta": [2.06], "species Ti": [2.15]}, "hydrogen_bonds": ["donated to O, 2.09 Å from the H"], "height_over_the_clean_face's_outermost_heavy_atom_ang": -1.1, "binding_energy_eV": {"r²SCAN": 535.99, "HSE06": 536.04, "PBEsol": 535.98}, "shifts": [{"from": "the substrate's own line", "eV": {"r²SCAN": 0.75, "HSE06": 0.72, "PBEsol": 0.63}, "initial-state_part_in_r²SCAN_eV": -0.04, "final-state_part_in_r²SCAN_eV": 0.79}], "in_r²SCAN": {"bader_charge_without_and_with_the_hole_e": [-1.32, -0.85], "correction_for_the_hole's_images_already_included_eV": 2.61}}, {"line": "O 1s", "atom": "O6", "which_is": "surface O bonded to 2 Ta, and to Ti of the species", "atoms_like_it_with_itself": 1, "bond_lengths_ang": {"Ta": [1.97, 2.09], "species Ti": [2.13]}, "height_over_the_clean_face's_outermost_heavy_atom_ang": -1.8, "binding_energy_eV": {"r²SCAN": 534.95, "HSE06": 535.02, "PBEsol": 535.03}, "shifts": [{"from": "the substrate's own line", "eV": {"r²SCAN": -0.28, "HSE06": -0.3, "PBEsol": -0.31}, "initial-state_part_in_r²SCAN_eV": -0.28, "final-state_part_in_r²SCAN_eV": 0.0}], "in_r²SCAN": {"bader_charge_without_and_with_the_hole_e": [-1.25, -0.78], "correction_for_the_hole's_images_already_included_eV": 2.55}}, {"line": "O 1s", "atom": "O7", "which_is": "surface O bonded to 2 Ta, and to Ti of the species", "atoms_like_it_with_itself": 1, "bond_lengths_ang": {"Ta": [1.82, 2.24], "species Ti": [2.23]}, "height_over_the_clean_face's_outermost_heavy_atom_ang": -2.6, "binding_energy_eV": {"r²SCAN": 535.55, "HSE06": 535.62, "PBEsol": 535.58}, "shifts": [{"from": "the substrate's own line", "eV": {"r²SCAN": 0.32, "HSE06": 0.3, "PBEsol": 0.24}, "initial-state_part_in_r²SCAN_eV": 0.31, "final-state_part_in_r²SCAN_eV": 0.01}], "in_r²SCAN": {"bader_charge_without_and_with_the_hole_e": [-1.18, -0.73], "correction_for_the_hole's_images_already_included_eV": 2.49}}], "agreement_of_the_functionals": {"shifts_whose_sign_they_agree_on": 7, "shifts_whose_sign_they_disagree_on": 0, "other_shifts_within_0.1_eV_of_zero_in_one_or_more": 1, "their_mean_span": "0.07 eV, or 13% of the shifts' mean size"}, "clean_face's_top_atoms'_binding_energies_in_r²SCAN_eV": ["O bonded to H and Ta, 1.2 Å deep: 535.55", "O bonded to H and Ta, 0.3 Å deep: 537.35", "O bonded to H and 2 Ta, 1.8 Å deep: 536.95", "O bonded to 2 Ta, 3.0 Å deep: 535.31", "O bonded to 3 Ta, 2.8 Å deep: 535.59"], "structure": {"about": "In Å, with z along the outward normal. The atoms with lines are numbered, and the rest of the species and the slab's nearest atoms follow.", "cell_ang": [[11.128, 0.0, 0.0], [-0.443, 11.412, 0.0], [0.0, 0.0, 26.0]], "atoms": ["Ti1 0.00 0.00 0.00", "O2 -0.64 0.88 1.46", "C3 -1.89 0.97 2.15", "C4 2.65 1.33 2.24", "O5 -2.04 -0.26 -0.60", "O6 -0.45 1.62 -1.30", "O7 -0.01 -0.73 -2.11", "C -1.05 -3.87 0.68", "C -0.78 -2.53 1.34", "C -0.20 -2.66 2.73", "O 0.13 -1.76 0.54", "H -1.39 -3.75 -0.34", "H -0.15 -4.49 0.69", "H -1.82 -4.41 1.25", "H -1.73 -1.98 1.40", "H 0.73 -3.24 2.70", "H 0.02 -1.68 3.15", "H -0.90 -3.18 3.39", "C 3.40 -0.89 1.28", "C 2.93 0.52 0.98", "O 1.75 0.49 0.18", "H 4.34 -0.86 1.84", "H 2.66 -1.42 1.87", "H 3.57 -1.44 0.35", "H 3.70 1.03 0.39", "H 1.88 0.84 2.83", "H 2.31 2.33 1.98", "H 3.56 1.41 2.84", "C -2.72 2.10 1.58", "C -1.59 1.16 3.63", "H -3.70 2.13 2.08", "H -2.89 1.96 0.51", "H -2.23 3.06 1.74", "H -2.42 0.02 2.00", "H -2.52 1.21 4.20", "H -0.99 0.34 4.02", "H -1.04 2.10 3.78", "H -2.43 -1.15 -0.72", "H 2.10 1.86 -0.69", "Ta 0.72 -2.02 -3.15", "H -0.09 2.67 1.03", "Ta -1.75 0.65 -2.42", "Ta 0.20 3.60 -1.36", "H 1.85 -2.99 0.43", "O 2.38 -3.74 0.12", "O -3.45 -2.75 -1.60", "O 2.13 2.66 -1.28", "O -2.70 -0.85 -3.11", "O 0.09 3.48 0.53", "H -3.93 -3.44 -1.14", "O 0.44 -3.75 -2.35", "O -1.52 4.14 -1.96", "O -0.92 1.00 -4.12", "O 0.82 3.25 -3.24", "O -3.00 2.03 -2.50", "O 2.87 0.50 -2.54", "O 2.51 -2.34 -2.34", "O -0.44 -2.37 -4.60", "O 1.49 -6.07 -1.30", "O 1.92 -1.16 -4.48", "Ta 2.09 -4.32 -1.64"]}, "run_times": ["the ground state of a slab in VASP, in PBEsol and then r²SCAN and then HSE06, with its answer to a field (135 atoms): 2,194 s on 16 vCPUs (AMD EPYC).", "a core hole of a slab in VASP, in PBEsol and then r²SCAN and then HSE06, 7 runs (135 atoms): 971 to 1,958 s each on 16 vCPUs (AMD EPYC, Intel Xeon)."]}